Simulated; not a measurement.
{"formula": "LaCoGe2", "space_group": "Cmmm", "property": "electric field gradients and quadrupole couplings", "method": {"name": "r²SCAN", "program": "dft", "known_error": "In our tests on 74 crystals, none a known magnet or with a U, 83 quadrupole couplings lay typically 10% from the measured ones, but small ones can be far off, and in four salts with nearly degenerate d orbitals Fe's Mössbauer splittings were mostly 1.6 to 3 times too large."}, "notes": ["The gradients are for atoms at rest. Vzz is the tensor's principal value of largest size. A coupling is the size of eQVzz/h, for the isotope's tabulated quadrupole moment Q (Stone, IAEA, INDC(NDS)-0833, 2021). A site's number counts its element's sites in the structure's order.", "The gradients are those of the magnetic state, whose order, uneven filling of the orbitals or slight distortion can give a site a gradient or an asymmetry that the structure's symmetry forbids. Where it makes a site's atoms differ, the largest is given. An NQR line leaves out the hyperfine field of that order, which would split it.", "The remaining notes are on the crystal's structure and ground state.", "r²SCAN puts the magnetic metals Cr, Fe and Co too low in energy beside many of their compounds, so one that has been made can seem unstable, most of all where that element is among its competing phases.", "r²SCAN can give a metal moments that are too large, or that the real one lacks, and can choose the wrong order."], "caution": "Some of these results are doubtful; see the notes after them.", "structure": {"cell": {"a": 4.202, "b": 17.208, "c": 4.297}, "sites": [["La", "4i", 0, 0.3574, 0], ["Co", "4j", 0, 0.0712, 0.5], ["Ge", "2a", 0, 0, 0], ["Ge", "2c", 0.5, 0, 0.5], ["Ge", "4j", 0, 0.2077, 0.5]], "relaxed_in": "r²SCAN", "starting_structure": "a calculated one from the Alexandria database"}, "values": {"sites": {"La": {"Vzz_1e21_V_per_m2": -2.94, "asymmetry": 0.6, "isotope": "139La", "quadrupole_coupling_size_MHz": 14.6, "highest_NQR_line_MHz": 3.02}, "Co": {"Vzz_1e21_V_per_m2": -4.59, "asymmetry": 0.32, "Vzz_axis": "along b (along its bonds to Co and Ge)", "isotope": "59Co", "quadrupole_coupling_size_MHz": 46.6, "highest_NQR_line_MHz": 9.89}, "Ge1": {"Vzz_1e21_V_per_m2": 12.0, "asymmetry": 0.86, "isotope": "73Ge", "quadrupole_coupling_size_MHz": 57.0, "highest_NQR_line_MHz": 8.9}, "Ge2": {"Vzz_1e21_V_per_m2": 16.2, "asymmetry": 0.4, "isotope": "73Ge", "quadrupole_coupling_size_MHz": 76.7, "highest_NQR_line_MHz": 12.6}, "Ge3": {"Vzz_1e21_V_per_m2": 10.4, "asymmetry": 0.04, "isotope": "73Ge", "quadrupole_coupling_size_MHz": 49.5, "highest_NQR_line_MHz": 8.24}}}, "ground_state": {"method": "r²SCAN", "program": "dft", "energy_above_hull_meV_per_atom": 25, "magnetic_order": "antiferromagnetic"}, "notes_on_the_results": {"notes": ["By Löwdin's projections, Co's d orbitals hold 7.94 electrons, and dxy + dx²−y² − (dxz + dyz)/2 − dz² is −0.04, with z along the axis of Vzz. These counts move charge from anions to cations, so they compare only between sites with like neighbours, and to about 0.03 electron. A positive imbalance makes Vzz more positive, but uneven p orbitals, which aren't counted, often outweigh it.", "At La, Ge1, Ge2 and Ge3, a coarser mesh of k-points may change the gradient by up to a quarter, or by 0.04 × 10²¹ V/m² where it is small.", "Where the asymmetry is near 1, Vzz's sign and axis say little.", "The remaining notes are on the crystal's structure and ground state.", "The crystal lies 25 meV per atom above another structure of this formula, one from the Materials Project in space group Cmcm."]}, "run_times": {"this_property": ["r²SCAN single point with electric field gradients, 2 runs (16 atoms, spin-polarised): 2.3 min (288 k-points) and 3.6 min (640 k-points) on 16 vCPUs (AMD EPYC).", "r²SCAN single point (16 atoms, 288 k-points, spin-polarised): 2.7 min on 16 vCPUs (AMD EPYC).", "Together these used 2.3 vCPU-hours."]}}